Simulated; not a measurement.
{"formula": "Ba4Mn2PtO10", "space_group": "Cmce", "property": "band gap and magnetic moments under pressure", "method": {"name": "r²SCAN+U (U = 1.7 eV on Mn), from cells of slightly less and more volume with the shape and atoms relaxed, at 0 K", "program": "dft", "known_error": "In our tests of r²SCAN on nine mostly stiff crystals without moments, the gap's dE/d ln V was on average 1.0 eV from the measured one and its dE/dP 7 meV per GPa, though a soft crystal's error per GPa can be many times that, and those tests say nothing of a magnet's slopes."}, "notes": ["The slopes leave out spin–orbit coupling, which can change them.", "The remaining notes are on the crystal's structure and ground state.", "In our tests on oxides, the gap in r²SCAN with a U missed measured ones by 0.5 eV on average, and was about as often too wide as too narrow.", "With spin–orbit coupling a gap in r²SCAN+U is usually too narrow, so it needn't be nearer the real one than the gap without.", "r²SCAN+U can choose the wrong magnetic order, or give one to a crystal that really has none."], "caution": "Some of these results are doubtful; see the notes after them.", "structure": {"cell": {"a": 5.689, "b": 13.194, "c": 13.088}, "sites": [["Ba", "8f", 0, 0.0326, 0.3575], ["Ba", "8f", 0, 0.239, 0.1141], ["Mn", "8f", 0, 0.1313, 0.844], ["Pt", "4a", 0, 0, 0], ["O", "8e", 0.25, 0.3782, 0.25], ["O", "8f", 0, 0.0301, 0.1516], ["O", "8f", 0, 0.2322, 0.3468], ["O", "16g", 0.2216, 0.1111, 0.9567]], "relaxed_in": "r²SCAN+U (U = 1.7 eV on Mn)", "starting_structure": "a guess, made by putting other elements into another crystal's structure, and relaxing or resizing it with learned potentials"}, "values": {"gap_slope_with_pressure_meV_per_GPa": null, "gap_slope_with_log_volume_eV": null, "least_direct_gap_slope_with_log_volume_eV": -1.65, "log_moment_slope_with_log_volume": 0.37, "hydrostatic_bulk_modulus_GPa": 105}, "ground_state": {"method": "r²SCAN+U", "program": "dft", "energy_above_hull_meV_per_atom": 0, "band_gap_eV": 2.02, "band_gap_with_spin_orbit_eV": 1.88, "magnetic_order": "antiferromagnetic"}, "notes_on_the_results": {"notes": ["With 2% less and more volume (steps of 0.02 in ln V), and the shape and atoms relaxed, in the same magnetic order, the pressure changes by +2.22 and −1.99 GPa, which is a bulk modulus of 105 GPa. Each 1% of volume changes a by 0.30%, b by 0.26% and c by 0.44%.", "The r²SCAN+U gap changes by +34 meV when squeezed and by −46 meV when stretched. Those make no single slope, as the top of the valence bands moves to another k-point when stretched. The squeezed side alone gives a dE/d ln V of −1.72 eV and the stretched side −2.30, and neither counts as a result.", "The least direct gap changes by +34 meV when squeezed and by −32 meV when stretched, so its dE/d ln V is −1.65 eV and its dE/dP is 15.7 meV per GPa.", "The integral of the spin density's size, which is 0.39 μB per atom, changes by −0.73% when squeezed and by +0.75% when stretched, so d ln m/d ln V is 0.37.", "The remaining notes are on the crystal's structure and ground state.", "The ground state's band edges weren't searched for again with spin–orbit coupling, so its gap with that may be too wide."]}, "run_times": {"this_property": ["r²SCAN+U relaxation in a fixed cell, 6 runs (34 atoms, 80 k-points, spin-polarised): from 60 s (4 steps) to 3.2 min (5 steps) on 16 vCPUs, summing to 10 min.", "r²SCAN+U single point with band energies, 3 runs (34 atoms, 80 k-points, bands at 21 k-points, spin-polarised): 36 s to 2.1 min each on 16 vCPUs, summing to 3.5 min.", "Together these used 3.7 vCPU-hours."]}}